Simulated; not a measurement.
{"formula": "Ti5VPt2", "space_group": "P-4m2", "property": "a calculation that gave no result", "of": {"calculation": "the spins' linear response", "settings": {"transition": "Néel", "functional": "r2SCAN"}}, "method": {"name": "the spins' linear response, for the crystal as relaxed in r²SCAN", "program": "dft"}, "notes": ["The remaining notes are on the crystal's structure and ground state.", "r²SCAN can give a metal moments that are too large, or that the real one lacks, and can choose the wrong order."], "caution": "The crystal's structure or ground state is in some doubt; see the notes after the results.", "structure": {"cell": {"a": 4.985, "c": 5.003}, "sites": [["Ti", "1a", 0, 0, 0], ["Ti", "4k", 0.2492, 0.5, 0.2537], ["V", "1d", 0, 0, 0.5], ["Pt", "2g", 0, 0.5, 0.753]], "relaxed_in": "r²SCAN", "starting_structure": "a calculated one from the Open Quantum Materials Database"}, "ground_state": {"method": "r²SCAN", "program": "dft", "energy_above_hull_meV_per_atom": 2, "magnetic_order": "antiferromagnetic"}, "notes_on_the_results": {"notes": ["The calculation in r²SCAN gave no ordering temperature. The response couldn't be completed, as happens where a moment dies on the finer mesh or the state is unstable, so there are no values.", "The remaining notes are on the crystal's structure and ground state.", "In its magnetic order, a distortion shifts atoms by up to 0.01 Å, which is averaged out in the structure that is given."]}, "run_times": {"this_calculation": ["r²SCAN single point (16 atoms, 4×4×4 k-mesh, spin-polarised, light settings): 25 s on 4 vCPUs (AMD EPYC).", "r²SCAN single point with exchange couplings, stopped by an error (16 atoms, 7×7×7 k-mesh, spin-polarised): 21 min on 16 vCPUs (AMD EPYC).", "Together these used 5.7 vCPU-hours."]}}